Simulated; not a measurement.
{"formula": "NpTa2N4", "space_group": "Cmcm", "property": "band gap", "method": {"name": "HSE06, without phonons or spin–orbit coupling", "program": "dft", "known_error": "In our tests HSE06 left no gap in two magnets that are measured to have one of about 1 eV or more."}, "notes": ["The calculation keeps the crystal's symmetry, so it could miss a gap that needs orbitals or charges to order, or atoms to pair.", "The remaining notes are on the crystal's structure and ground state.", "A partly filled 5f shell has several states in r²SCAN, and a calculation can end in one that is up to 0.1 eV per atom above the lowest, with another gap and another ranking of the magnetic orders. In our tests, r²SCAN's volumes for metals with moments on uranium, plutonium or americium ran from 6% too small to 15% too large.", "The ground state's moments on neptunium are the spins alone, without the orbital moments that spin–orbit coupling brings. The real moments on neptunium, and their order, may be quite different, and in many such metals they vanish.", "DFT can miss strong correlation in the 5f bands of neptunium, so the real states at the Fermi level may be quite different.", "r²SCAN can give a metal moments that are too large, or that the real one lacks, and can choose the wrong order."], "caution": "The crystal's structure or ground state is in some doubt; see the notes after the results.", "values": {"band_gap_eV": 0.0}, "structure": {"cell": {"a": 3.152, "b": 10.236, "c": 10.372}, "sites": [["Np", "4c", 0, 0.1162, 0.25], ["Ta", "8f", 0, 0.3724, 0.0647], ["N", "4a", 0, 0, 0], ["N", "4c", 0, 0.4337, 0.25], ["N", "8f", 0, 0.2658, 0.6106]], "relaxed_in": "r²SCAN", "starting_structure": "a calculated one from the Alexandria database"}, "ground_state": {"method": "r²SCAN", "program": "dft", "energy_above_hull_meV_per_atom": 0, "band_gap_eV": 0.0, "band_gap_with_spin_orbit_eV": 0.0, "magnetic_order": "antiferromagnetic", "kind_of_order_is_decided_in_this_method": false}, "notes_on_the_results": {"notes": ["The remaining notes are on the crystal's structure and ground state.", "The magnetic order is undecided, since the lowest states are too close to rank with confidence.", "A distortion to a lower symmetry shifts atoms by up to 0.06 Å, which is averaged out in the structure that is given."]}, "run_times": {"this_property": ["HSE06 single point with band energies, 4 runs (14 atoms, 96 k-points, bands at 15 k-points, spin-polarised): 11 to 23 min each on 16 vCPUs, summing to 74 min.", "PBEsol+U single point, 3 runs (14 atoms, 18 k-points, spin-polarised): 16 to 67 s each on 4 vCPUs (Intel Xeon), summing to 1.8 min.", "PBEsol+U search for the lowest filling of the orbitals (14 atoms, 18 k-points, spin-polarised, light settings): 1.7 min on 4 vCPUs (Intel Xeon).", "Together these used 20 vCPU-hours."]}}